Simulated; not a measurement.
{"formula": "Zn3P2S8", "space_group": "P-4n2", "property": "point defect", "of": {"defect": "Li on Zn's site", "site": ["Zn", "2a", 0, 0, 0]}, "method": {"name": "HSE06 supercell at one k-point, with the atoms held where r²SCAN left them after a search in PBEsol, and corrected for its size", "program": "VASP 6.6.1, with our DFT code for the band gap and the permittivities, and pydefect 0.10.1 for the correction", "known_error": "Only two deep acceptors' levels were checked, which were 0.06 and 0.13 eV deeper than measured; it binds localised holes less deeply than our study in r²SCAN, by up to 2 eV in the widest gaps."}, "notes": ["Only the nearest neighbours are listed, so longer bonds may be left out.", "The remaining notes are on the crystal's structure and ground state.", "The gap in r²SCAN is typically 20 to 30% too narrow, by our tests."], "caution": "Some of these results are doubtful; see the notes after them.", "values": {"host_band_gap_eV": 3.46, "stable_charges": [0, -1], "further_charges_may_be_stable": true, "transition_levels": [{"charges": "0/-1", "above_valence_band_eV": null, "below_conduction_band_eV": null}]}, "structure": {"cell": {"a": 7.833, "c": 9.096}, "sites": [["Zn", "2a", 0, 0, 0], ["Zn", "4h", 0, 0.5, 0.0154], ["P", "4f", 0.2423, 0.2577, 0.25], ["S", "8i", 0.0235, 0.7485, 0.8622], ["S", "8i", 0.0312, 0.237, 0.3749]], "relaxed_in": "r²SCAN", "starting_structure": "a measured one from the Crystallography Open Database"}, "ground_state": {"method": "r²SCAN", "program": "our DFT code", "energy_above_hull_meV_per_atom": 0, "magnetic_order": "none"}, "notes_on_the_results": {"notes": ["Charges from +3 to −1 were calculated, in a supercell of 52 atoms whose images lie 11.1 Å apart. There, at one mean-value k-point, away from Γ, VASP relaxed 20 defect structures with PBEsol, and then, with r²SCAN, the best at each charge that the defect held. A relaxation stops, often at its first step in the second functional, once it is predicted to gain under 4 meV more in the first or 8 meV in the second, and that gain is counted. One that runs out of steps may have up to 50 meV left. The size correction (after Kumagai and Oba) uses a static permittivity of 8.0 to 9.2 by axis. Of two sites it is on the one that is lowest at a charge of −1, by 0.20 eV in PBEsol. Its other charges were started only there, and on another site its levels may differ.", "VASP then ran HSE06 on two of the defect's structures and on the perfect cell, with the atoms held. Those are the states that were stable in r²SCAN or might become so, and the hybrid hasn't tested any other charge. The valence-band top is the perfect cell's highest level, moved by r²SCAN's step from its k-point to the true top, and the gap of 3.5 eV is HSE06's by our DFT code.", "As the Fermi level rises through the gap, the defect's charge goes from 0 to −1. (0/−1) isn't settled: at a charge of 0, the study in r²SCAN, with self-interaction taken out, traps its hole, and the hybrid binds it less than that study does, and by under 0.6 eV if at all, on a structure from that study. It isn't known whether the defect can turn positive.", "Counting from the valence-band top, the study from r²SCAN's energies, in the same gap, has (0/−1) at 0.64 eV. That study's energy at a charge of 0 isn't plain r²SCAN's, whose self-interaction tends to spread a carrier. The trapped hole's energy is taken from its orbital, as calculated in the same structure without that carrier.", "At a charge of −1, it has 4 S at 2.39 Å, where Zn had 4 S at 2.34 Å.", "With self-interaction taken out, the study in r²SCAN traps a hole 0.64 eV from the valence-band top, at a charge of 0. Methods can differ by half an eV or more on such a carrier, even on one structure.", "These further numbers aren't settled. A state at a charge of 0 isn't counted, since a carrier is bound less than in r²SCAN with its self-interaction taken out. If it is counted, then by HSE06's own states, at 0 and −1, (0/−1) lies 0.30 eV above the valence-band top.", "No starting structure put a second hole into the first one's distortion, so a state with two may lie lower than any here, which would deepen its level or add one.", "HSE06 often makes so wide a gap too narrow, by a few tenths of an eV or, in the widest, by over 2 eV, so levels may lie further from one edge or both than is given, and one just inside the true gap may be missed."]}, "run_times": {"this_property": ["Our DFT code, r²SCAN single point (26 atoms, 3×3×3 k-mesh): 17 s on 4 vCPUs (AMD EPYC).", "Our DFT code, HSE06 single point with band energies (26 atoms, 3×3×3 k-mesh, bands at 1 k-point): 2.6 min on 16 vCPUs (AMD EPYC).", "Our DFT code, r²SCAN single point with band energies (26 atoms, 32 k-points, bands at 4 k-points): 17 s on 4 vCPUs (AMD EPYC).", "Our DFT code, r²SCAN DFPT Γ-point phonons, permittivity and Born charges with their ground state (26 atoms, 36 k-points, further k-points of its own for the field's response): 1.7 min on 16 vCPUs (AMD EPYC).", "pydefect, finite-size charge corrections, 28 runs: 2 to 4 s each on 4 vCPUs, summing to 64 s.", "Its runs, timed or not, include those on the perfect crystal, and the semilocal search for the defect's structures."]}}